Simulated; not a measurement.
{"formula": "TlPt2Se3", "space_group": "P-3m1", "property": "point defect", "of": {"defect": "N on Se's site"}, "method": {"name": "r²SCAN supercell at one k-point, searched from several starting structures in PBEsol, corrected for its size, and set against HSE06's band edges", "program": "VASP 6.6.1, with our DFT code for the band edges and the permittivity, and pydefect 0.10.1 for the correction", "known_error": "Twenty-four acceptors' levels were 0.26 eV from measured ones on average, and mostly too deep; formation energies were 0.5 eV off for Schottky and Frenkel pairs, nearly all in halides, and a like calculation of neutral oxygen vacancies was 0.8 eV off."}, "notes": ["Charges from +1 to −1 were calculated, in a supercell of 48 atoms whose images lie 9.6 Å apart. There, at one mean-value k-point, away from Γ, VASP relaxed nine defect structures with PBEsol, and then, with r²SCAN, the best at each charge that the defect held. A relaxation stops, often at its first step in the second functional, once it is predicted to gain under 4 meV more in the first or 8 meV in the second, and that gain is counted. One that runs out of steps may have up to 50 meV left. The size correction (after Kumagai and Oba) uses a static permittivity of 18 to 20 by axis.", "N₂ is taken as no richer than at 1000 K and 1 bar, and all else is at 0 K.", "Only the nearest neighbours are listed, so longer bonds may be left out."], "caution": "The crystal's structure or ground state is in some doubt; see the notes after the results.", "structure": {"cell": {"a": 7.465, "c": 6.019}, "sites": [["Tl", "2d", "1/3", "2/3", 0.3448], ["Pt", "1a", 0, 0, 0], ["Pt", "3e", 0.5, 0, 0], ["Se", "6i", 0.1695, 0.8305, 0.7916]], "relaxed_in": "r²SCAN", "starting_structure": "a calculated one from the Materials Project"}, "values": {"host_band_gap_eV": 0.99, "stable_charges": [0, -1], "transition_levels": [{"charges": "0/-1", "above_valence_band_eV": 0.79, "below_conduction_band_eV": 0.2}], "formation_energy_with_fermi_level_at_valence_band_top_eV": {"+1": 3.38, "0": 3.27, "-1": 4.07}, "formation_energy_with_fermi_level_in_mid_gap_eV": 3.27, "growth_for_these_energies": {"favours_the_defect": "most", "chemical_potentials_from_elements_at_0_K_eV": {"N": -1.03, "Se": -0.92}, "in_equilibrium_with": ["N₂ gas at 1000 K and 1 bar", "elemental Pt", "solid Pt₃Tl₂ from the Materials Project"]}, "unpaired_electrons": {"0": 1, "-1": 0}, "capture_of_a_carrier": {"charge_before": -1, "captures": "hole", "zero_phonon_line_eV": 0.79, "relaxation_energy_eV": 0.2, "mean_phonon_energy_meV": 42, "huang_rhys_factor": 4.8, "classical_barrier_to_nonradiative_capture_eV": 0.44, "emission_peak_if_radiative_eV": 0.59, "emission_width_at_300_K_eV": 0.26}}, "ground_state": {"method": "r²SCAN", "program": "our DFT code", "energy_above_hull_meV_per_atom": 0, "magnetic_order": "none"}, "notes_on_the_results": {"notes": ["Aligned by the mean electrostatic potential, HSE06's valence-band top lies 0.12 eV below r²SCAN's, and its conduction-band bottom 0.18 eV above r²SCAN's, whose gap is 0.69 eV with the supercell's settings. These values leave out spin–orbit coupling, which narrows the ground state's gap by 0.03 eV. Unless it is said below, a deep level stays put while those edges move, so its depth changes by that edge's shift.", "No positive state was found to be stable in the gap (though the crossing (+1/0) lies only 0.11 eV inside the valence band).", "At a charge of −1, it has 3 Pt at 2.06 to 2.17 Å, where Se had 3 Pt at 2.48 to 2.53 Å, and lies 0.6 Å off the site. At a charge of 0, with one unpaired electron and 62% of the atoms' spin on one N, it has 3 Pt at 2.03 to 2.14 Å, where Se had 3 Pt at 2.48 to 2.53 Å, and lies 0.8 Å off the site.", "At a charge of −1 the defect can capture a hole from the valence-band top, which frees 0.79 eV. The atoms then move, by 2.4 amu^½ Å in mass-weighted distance, and give 0.20 eV to phonons, so the emission peaks at 0.59 eV. By the forces that set off that motion, the phonons' mean energy is 42 meV, and so the Huang–Rhys factor is 4.8. That makes the band 0.21 eV wide at half its height in the cold, and 0.26 eV at 300 K. The two states' parabolas cross 0.44 eV up, which is the classical barrier to capture without light. Any error in HSE06's gap passes into these energies. Stiff modes rule the phonons' mean energy, so the Huang–Rhys factor is a lower bound. In our tests in GaN, this method's emission peaks were 0.15 to 0.9 eV too low.", "The remaining notes are on the crystal's structure and ground state.", "Without spin–orbit coupling, a narrow gap in r²SCAN of a compound of Sb, Te, Hg or Tl can be too wide as well as too narrow."]}, "run_times": {"this_property": ["Our DFT code, r²SCAN single point, 2 runs (12 atoms): 5 s (36 k-points) and 16 s (150 k-points) on 4 vCPUs.", "Our DFT code, HSE06 single point with band energies (12 atoms, 80 k-points, bands at 7 k-points): 3.2 min on 16 vCPUs (AMD EPYC).", "Our DFT code, HSE06 single point (12 atoms, 80 k-points): 78 s on 16 vCPUs (AMD EPYC).", "Our DFT code, r²SCAN single point with band energies (12 atoms, 80 k-points, bands at 4 k-points): 11 s on 4 vCPUs (AMD EPYC).", "Our DFT code, r²SCAN DFPT Γ-point phonons, permittivity and Born charges with their ground state (12 atoms, 5×5×5 k-mesh, 175-point k-mesh for the density and further k-points of its own for the field's response): 99 s on 16 vCPUs (AMD EPYC).", "pydefect, finite-size charge corrections, 9 runs: 2 to 3 s each on 4 vCPUs, summing to 19 s.", "Its runs, timed or not, include those on the perfect crystal, and any on an element, but not those behind its hull of competing phases."]}}